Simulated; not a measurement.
{"formula": "ScFe2CoC", "space_group": "P4/mmm", "property": "band gap", "method": {"name": "HSE06, without phonons or spin–orbit coupling", "program": "dft", "known_error": "In our tests HSE06 closed several narrow gaps, of up to 0.3 eV, and an optical one of 0.75 eV. A zero can also be false where the real crystal has a lower symmetry."}, "notes": ["The remaining notes are on the crystal's structure and ground state.", "r²SCAN puts the magnetic metals Cr, Fe and Co too low in energy beside many of their compounds, so one that has been made can seem unstable, most of all where that element is among its competing phases.", "A non-collinear magnetic order, of which none was calculated, may be lower.", "r²SCAN can give a metal moments that are too large, or that the real one lacks, and can choose the wrong order."], "caution": "The crystal's structure or ground state is in some doubt; see the notes after the results.", "values": {"band_gap_eV": 0.0}, "structure": {"cell": {"a": 3.901, "c": 3.866}, "sites": [["Sc", "1a", 0, 0, 0], ["Fe", "2e", 0, 0.5, 0.5], ["Co", "1c", 0.5, 0.5, 0], ["C", "1d", 0.5, 0.5, 0.5]], "relaxed_in": "r²SCAN", "starting_structure": "a calculated one from the Alexandria database"}, "ground_state": {"method": "r²SCAN", "program": "dft", "energy_above_hull_meV_per_atom": 285, "band_gap_eV": 0.0, "magnetic_order": "ferrimagnetic", "kind_of_order_is_decided_in_this_method": false}, "notes_on_the_results": {"notes": ["Neither spin has a gap at the Fermi level in HSE06.", "The remaining notes are on the crystal's structure and ground state.", "The magnetic order is undecided, since the lowest states are too close to rank with confidence.", "In its magnetic order, a distortion strains the crystal by up to 0.5%, which is averaged out in the structure that is given."]}, "run_times": {"this_property": ["HSE06 single point with band energies (5 atoms, 250 k-points, bands at 16 k-points, spin-polarised): 26 s on 16 vCPUs (Intel Xeon).", "HSE06 single point (5 atoms, 250 k-points, spin-polarised): 12 s on 16 vCPUs (AMD EPYC).", "Together these used 10 vCPU-minutes."]}}